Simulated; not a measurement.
{"formula": "Pb5S2I6", "space_group": "C2/m", "property": "relaxed structure and ground state", "method": {"name": "LDA", "program": "dft", "in_general": "The crystal is relaxed with density functional theory in a plane-wave PAW code, using LDA, the local density approximation, with spin. DFT starts from a learned potential's guess (PET-MAD or PET-OMat) where that lies near the starting structure, and from the starting structure too where the guess goes far. A few collinear magnetic orders are tried wherever a moment survives, and the relaxation keeps the starting symmetry unless such an order lowers it. All this is at 0 K, for perfectly ordered crystals, without zero-point energy, spin–orbit coupling, a Hubbard U or long-range dispersion forces.", "caveats": ["Spin–orbit coupling, which is left out, may narrow this gap. In our tests on 186 insulators with lead, pooled over methods from PBE and r²SCAN to hybrids and G₀W₀, it took 0.3 eV off the gap in the median, and up to 1.4.", "Its PAW files were made for PBE, and in tests two programs' LDA formation energies typically differed by 0.01 eV per atom, and by 0.02 in oxides."]}, "structure": {"cell": {"a": 14.015, "b": 4.358, "c": 14.299, "beta": 97.96}, "sites": [["Pb", "2a", 0, 0, 0], ["Pb", "4i", 0.1238, 0, 0.4629], ["Pb", "4i", 0.2143, 0, 0.7636], ["S", "4i", 0.2809, 0, 0.5959], ["I", "4i", 0.1181, 0, 0.2053], ["I", "4i", 0.3605, 0, 0.0645], ["I", "4i", 0.4276, 0, 0.3556]], "relaxed_in": "LDA", "starting_structure": "a measured one from the Crystallography Open Database", "before_relaxation": {"space_group": "C2/m", "cell": {"a": 14.338, "b": 4.437, "c": 14.552, "beta": 98.04}, "sites": [["Pb", "2a", 0, 0, 0], ["Pb", "4i", 0.1266, 0, 0.4633], ["Pb", "4i", 0.2164, 0, 0.7606], ["S", "4i", 0.2803, 0, 0.5943], ["I", "4i", 0.1185, 0, 0.2043], ["I", "4i", 0.3637, 0, 0.064], ["I", "4i", 0.4266, 0, 0.3565]]}}, "values": {"volume_Å3_per_atom": 33.27, "density_g_per_cm3": 7.15, "formation_energy_eV_per_atom": -0.57, "band_gap_eV": 1.58, "least_direct_gap_eV": 1.58, "magnetic_order": "none"}, "measured": ["Measured at an unlisted temperature: a = 14.338 Å, b = 4.437 Å, c = 14.552 Å and β = 98.04° (Zeitschrift für Naturforschung B 25, 223, 1970; COD 7222854). The relaxed volume is 5.6% smaller. In the measured cell, the relaxed fractional coordinates put every atom within 0.06 Å of its measured place."], "notes_on_the_results": {"notes": ["Relaxed Pb₅S₂I₆: space group C2/m, 13 atoms in the primitive cell, 33.27 Å³ per atom, 7.15 g/cm³", "Neighbours: Pb1 has 6 I (4 at 3.15 and 2 at 3.16 Å) [PbI₆ octahedron]. Pb2 has 3 S (1 at 2.70 and 2 at 2.75 Å) and 5 I (2 at 3.54 and 3 at 3.67 Å). Pb3 has 1 S at 2.69 Å and 6 I (2 at 3.19, 2 at 3.27 and 2 at 3.55 Å). S has 4 Pb (1 at 2.69, 1 at 2.70 and 2 at 2.75 Å). I1 has 4 Pb (1 at 3.16, 2 at 3.19 and 1 at 3.67 Å). I2 has 4 Pb (2 at 3.15 and 2 at 3.55 Å, the nearest two 88° apart). I3 has 6 Pb (2 at 3.27, 2 at 3.54 and 2 at 3.67 Å). The shortest Pb–Pb distance is 3.77 Å.", "Formation energy: −0.570 eV per atom, from fcc Pb (space group Fm-3m), orthorhombic S₈ (space group Fddd) and solid I₂ (space group Cmce).", "Magnetism: no moments survive from a start with parallel spins.", "Band gap (LDA): 1.58 eV, direct, at the zone-boundary point k = (1, 0, 0). The conduction bands are as low at the zone-boundary point k = (1, 0, −0.5), to within 0.01 eV. Spin–orbit coupling, which is left out, may narrow this gap. In our tests on 186 insulators with lead, pooled over methods from PBE and r²SCAN to hybrids and G₀W₀, it took 0.3 eV off the gap in the median, and up to 1.4. Here k is in the reciprocal axes of the conventional cell."]}, "run_times": {"this_calculation": ["LDA single point (13 atoms, 25 k-points, spin-polarised): 26 s on 4 vCPUs (Intel Xeon).", "LDA relaxation (13 atoms, 25 k-points, 8 steps): 27 s on 4 vCPUs (Intel Xeon).", "LDA relaxation (13 atoms, 96 k-points, 2 steps): 12 s on 16 vCPUs (AMD EPYC).", "LDA single point with band energies, 2 runs (13 atoms, 24 k-points): 14 s (bands at 18 k-points) and 30 s (bands at 49 k-points) on 4 vCPUs (Intel Xeon).", "Together these used 9.7 vCPU-minutes."]}}